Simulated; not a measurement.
{"material": "ZnO with Sc on 4.17% of the cation sites and compensating vacancies on 2.08% of the cation sites, stress-free", "series": ["ZnO with 2 X on cation sites and 1 cation vacancy, in a cell of 48 formula units, stress-free: the element X changes", "ZnO with 2n Sc on cation sites and n cation vacancies, in a cell of 48 formula units, stress-free: the number n changes"], "method": "Plane-wave PAW DFT in our DFT code, with static nuclei, in a neutral periodic cell of 48 formula units, Zn45Sc2O48. Structures were searched with the learned potential PET-MAD, which also proposed the steps, and relaxed on r²SCAN+rVV10's forces at the k-point (¼, ¼, ¼). Values in r²SCAN, PBEsol and LDA are each relaxed again in that functional, on its own lattice, and HSE06's are single points on the r²SCAN+rVV10 structures. Energies, gaps and charges are taken on four k-points that include Γ, after a search for lower electronic states, which also tries spin in the main method, and in the others if the gap is narrow. A gap is between the last filled and the first empty level there, a defect's included. The smooth cutoff is centred at 570 eV, or 510 eV in HSE06. The cell's size and c/a are free, and it keeps its hexagonal or cubic shape. The cations are in one fixed quasi-random arrangement. Coordinations are Hoppe's effective ones, with their weighted bond lengths. PET-MAD tried each compensating vacancy or guest anion on each site in turn, separately in each stress-free phase. The layered structure is the wurtzite's own cell, relaxed with each column's mean buckling held at zero, so it needn't be a minimum. Rock salt and zinc blende have a quasi-random arrangement of their own. Two cells' levels are lined up by the mean electrostatic potential at their O atoms. There is no vibrational, surface or interface energy.", "known_errors": ["The checks against measurements give mean differences, for r²SCAN+rVV10 unless another method is named. Our marks were set beforehand. A value's is in brackets, and changes between compositions or stresses have to be within 50% of their size, with 80% going the right way.", "The lattice constant a, against AlScN and GaScN films: 0.8% off on 13 values (mark 1%); the changes are 31% off; 9 of 9 go the right way. This met our marks.", "The ratio c/a, against AlScN, AlBN, GaScN and ZnMgO films: 0.9% off on 20 values (mark 1.5%); the changes are 33% off; 12 of 12 go the right way. This met our marks.", "The HSE06 gap, against AlScN, AlBN, AlYN and ZnMgO films: 12% off on 13 values (mark 10%); the changes are 39% off; 7 of 8 go the right way. This missed our marks.", "The dopant's share past which rock salt is lower than wurtzite, against where it first appears in films: 33% off on 4 values (mark 25%). This missed our marks. It's 49% against 35 to 40% in AlScN, 37% against 58% in ZnMgO, and 19% against 30% in AlCrN.", "Other dopants weren't checked, nor the effects of vacancies or strain.", "VASP's r²SCAN+rVV10 differs by 1% on 7 energies (of 339 meV per formula unit on average).", "In undoped crystals, on 33 energies (of 350 meV per formula unit on average), the differences from the RPA are 3% for r²SCAN+rVV10, 5% for r²SCAN, 9% for PBEsol, 6% for LDA and 4% for HSE06.", "A doped cell's stress-free phases are searched twice, the second time harder. So a lower form may remain.", "Another quasi-random arrangement of the dopants changed 36 energies between phases by 5% on average, and 27 meV per formula unit at most."], "energy_over_the_wurtzite_phase_meV_per_formula_unit": {"layered hexagonal (held flat)": {"r²SCAN+rVV10": 77.5, "r²SCAN": 88.0, "PBEsol": 91.4, "LDA": 91.7, "HSE06": 98.0, "methods_agree_on_the_sign": "yes"}, "rock salt": {"r²SCAN+rVV10": 98.9, "r²SCAN": 151.9, "PBEsol": 170.0, "LDA": 157.2, "HSE06": 206.2, "methods_agree_on_the_sign": "yes"}, "zinc blende": {"r²SCAN+rVV10": 21.1, "r²SCAN": 20.7, "PBEsol": 16.1, "LDA": 15.8, "HSE06": 24.2, "methods_agree_on_the_sign": "yes"}}, "lowest_of_these": {"r²SCAN+rVV10": "wurtzite", "r²SCAN": "wurtzite", "PBEsol": "wurtzite", "LDA": "wurtzite", "HSE06": "wurtzite"}, "changes": {"from": "ZnO, stress-free", "the layered hexagonal (held flat) phase's energy over the wurtzite phase's, in meV per formula unit": {"r²SCAN+rVV10": -30.1, "r²SCAN": -30.8, "PBEsol": -30.3, "LDA": -32.7, "HSE06": -33.2, "methods_agree_on_the_sign": "yes"}, "the rock salt phase's energy over the wurtzite phase's, in meV per formula unit": {"r²SCAN+rVV10": -52.8, "r²SCAN": -54.0, "PBEsol": -54.2, "LDA": -59.5, "HSE06": -57.2, "methods_agree_on_the_sign": "yes"}, "the zinc blende phase's energy over the wurtzite phase's, in meV per formula unit": {"r²SCAN+rVV10": 3.7, "r²SCAN": 2.7, "PBEsol": 2.1, "LDA": 2.6, "HSE06": 1.3, "methods_agree_on_the_sign": "too close to tell"}, "the wurtzite phase's gap, in eV": {"r²SCAN+rVV10": 0.0, "r²SCAN": -0.07, "PBEsol": -0.07, "LDA": -0.01, "HSE06": -0.07, "methods_agree_on_the_sign": "too close to tell"}, "the wurtzite phase's last filled and first empty levels, in eV": {"HSE06": [0.17, 0.1]}}, "phases": {"wurtzite": {"search": "PET-MAD relaxed 91 starts, of which 91 kept this phase, and r²SCAN+rVV10 refined 17.", "r²SCAN+rVV10": {"a_A": 3.245, "c_A": 5.149, "c_over_a": 1.587, "mean_u": 0.3853, "least_and_most_buckling_of_a_column_A": [0.47, 0.63], "volume_per_cation_site_A3": 23.47, "by_element": {"Zn": {"coordination": 4.0, "bond_A": 1.967, "bader_charge_e": 1.29}, "Sc": {"coordination": 3.9, "bond_A": 1.996, "bader_charge_e": 2.04}, "O": {"coordination": 3.9, "bond_A": 1.968, "bader_charge_e": -1.29}}}, "r²SCAN": {"a_A": 3.252, "c_A": 5.185}, "PBEsol": {"a_A": 3.243, "c_A": 5.196}, "LDA": {"a_A": 3.205, "c_A": 5.115}, "gap_eV": {"r²SCAN+rVV10": 1.21, "r²SCAN": 1.19, "PBEsol": 0.65, "LDA": 0.8, "HSE06": 2.5}, "lowest_sites_found": [{"what": "cation vacancy", "bonded_sites": ["O", "O", "O", "O"], "nearest_dopant_A": 3.2}]}, "layered hexagonal (held flat)": {"r²SCAN+rVV10": {"a_A": 3.422, "c_A": 4.442, "c_over_a": 1.298, "mean_u": 0.5, "least_and_most_buckling_of_a_column_A": [0.0, 0.0], "volume_per_cation_site_A3": 22.53, "by_element": {"Zn": {"coordination": 4.4, "bond_A": 2.023, "bader_charge_e": 1.31}, "Sc": {"coordination": 4.7, "bond_A": 2.036, "bader_charge_e": 2.04}, "O": {"coordination": 4.3, "bond_A": 2.024, "bader_charge_e": -1.31}}}, "r²SCAN": {"a_A": 3.429, "c_A": 4.468}, "PBEsol": {"a_A": 3.42, "c_A": 4.479}, "LDA": {"a_A": 3.381, "c_A": 4.416}, "gap_eV": {"r²SCAN+rVV10": 1.47, "r²SCAN": 1.52, "PBEsol": 0.99, "LDA": 1.1, "HSE06": 2.76}, "last_filled_and_first_empty_levels'_shifts_from_the_wurtzite_phase_eV": {"HSE06": [-0.21, 0.05]}}, "rock salt": {"search": "PET-MAD relaxed 91 starts, of which 91 kept this phase, and r²SCAN+rVV10 refined 5.", "r²SCAN+rVV10": {"a_A": 4.26, "volume_per_cation_site_A3": 19.32, "by_element": {"Sc": {"coordination": 5.9, "bond_A": 2.112, "bader_charge_e": 2.08}, "Zn": {"coordination": 6.0, "bond_A": 2.126, "bader_charge_e": 1.33}, "O": {"coordination": 5.9, "bond_A": 2.125, "bader_charge_e": -1.34}}}, "r²SCAN": {"a_A": 4.273}, "PBEsol": {"a_A": 4.269}, "LDA": {"a_A": 4.217}, "gap_eV": {"r²SCAN+rVV10": 1.64, "r²SCAN": 1.62, "PBEsol": 0.95, "LDA": 1.18, "HSE06": 2.85}, "last_filled_and_first_empty_levels'_shifts_from_the_wurtzite_phase_eV": {"HSE06": [-0.05, 0.3]}, "lowest_sites_found": [{"what": "cation vacancy", "bonded_sites": ["O", "O", "O", "O", "O", "O"], "nearest_dopant_A": 3.0}]}, "zinc blende": {"search": "PET-MAD relaxed 91 starts, of which 91 kept this phase, and r²SCAN+rVV10 refined 7.", "r²SCAN+rVV10": {"a_A": 4.551, "volume_per_cation_site_A3": 23.56, "by_element": {"Zn": {"coordination": 4.0, "bond_A": 1.965, "bader_charge_e": 1.28}, "Sc": {"coordination": 3.9, "bond_A": 1.979, "bader_charge_e": 2.01}, "O": {"coordination": 3.9, "bond_A": 1.966, "bader_charge_e": -1.28}}}, "r²SCAN": {"a_A": 4.565}, "PBEsol": {"a_A": 4.559}, "LDA": {"a_A": 4.502}, "gap_eV": {"r²SCAN+rVV10": 1.14, "r²SCAN": 1.17, "PBEsol": 0.67, "LDA": 0.76, "HSE06": 2.39}, "last_filled_and_first_empty_levels'_shifts_from_the_wurtzite_phase_eV": {"HSE06": [-0.01, -0.12]}, "lowest_sites_found": [{"what": "cation vacancy", "bonded_sites": ["O", "O", "O", "O"], "nearest_dopant_A": 3.2}]}}, "r²SCAN+rVV10_structure_of_the_wurtzite_phase": {"cell_A": [[9.734, 0.0, 0.0], [0.0, 11.24, 0.0], [0.0, 0.0, 10.298]], "fractional_positions": {"Zn": "0.0016 0.0003 0.9974; 0.1678 0.2485 0.9977; 0.9991 0.1662 0.2486; 0.1631 0.4181 0.2509; 0.0003 0.9995 0.5024; 0.1663 0.2515 0.5029; 0.0003 0.1664 0.7502; 0.1676 0.4155 0.7517; 0.0002 0.4991 0.0007; 0.1675 0.7517 0.9970; 0.0009 0.6664 0.2516; 0.1587 0.9135 0.2438; 0.9990 0.4986 0.5027; 0.1642 0.7454 0.5041; 0.0009 0.6665 0.7515; 0.1745 0.9201 0.7514; 0.3404 0.9977 0.0270; 0.5001 0.2484 0.9973; 0.3319 0.1769 0.2435; 0.4977 0.4173 0.2504; 0.5046 0.2539 0.5031; 0.3344 0.1602 0.7511; 0.4987 0.4160 0.7522; 0.3325 0.5012 0.0033; 0.4954 0.7564 0.9982; 0.3291 0.6684 0.2514; 0.3326 0.4987 0.5002; 0.4994 0.7458 0.5055; 0.3328 0.6653 0.7509; 0.4973 0.9201 0.7431; 0.6632 0.9988 0.0037; 0.8320 0.2476 0.0024; 0.6629 0.1623 0.2485; 0.8339 0.4138 0.2516; 0.6711 0.9995 0.4962; 0.8348 0.2480 0.4988; 0.6682 0.1659 0.7496; 0.8344 0.4151 0.7523; 0.6661 0.4983 0.9982; 0.8369 0.7535 0.9965; 0.8294 0.9234 0.2490; 0.6685 0.4977 0.5062; 0.8346 0.7511 0.5047; 0.6667 0.6671 0.7569; 0.8337 0.9181 0.7497", "Sc": "0.3416 0.9969 0.4576; 0.6632 0.6726 0.2465", "O": "0.9984 0.0013 0.1889; 0.1620 0.2540 0.1896; 0.0029 0.1653 0.4417; 0.1652 0.4169 0.4429; 0.0034 0.9991 0.6933; 0.1689 0.2487 0.6939; 0.9995 0.1674 0.9412; 0.1671 0.4165 0.9428; 0.9967 0.5013 0.1926; 0.1636 0.7482 0.1893; 0.9977 0.6647 0.4431; 0.1617 0.9100 0.4401; 0.0006 0.4996 0.6940; 0.1669 0.7515 0.6946; 0.0008 0.6661 0.9426; 0.1738 0.9199 0.9442; 0.3229 0.0068 0.2184; 0.5012 0.2539 0.1895; 0.3364 0.1760 0.4399; 0.5018 0.4195 0.4424; 0.3327 0.0010 0.6681; 0.4994 0.2495 0.6940; 0.3338 0.1609 0.9440; 0.4985 0.4170 0.9436; 0.3304 0.4993 0.1948; 0.4941 0.7355 0.1843; 0.3321 0.6658 0.4438; 0.5099 0.9092 0.4577; 0.3332 0.4991 0.6916; 0.5006 0.7483 0.6970; 0.3320 0.6658 0.9410; 0.4954 0.9204 0.9363; 0.6734 0.0042 0.1877; 0.8323 0.2505 0.1936; 0.6668 0.1674 0.4422; 0.8330 0.4160 0.4433; 0.6686 0.0006 0.6904; 0.8347 0.2501 0.6905; 0.6667 0.1669 0.9398; 0.8332 0.4157 0.9437; 0.6676 0.5003 0.1931; 0.8369 0.7532 0.1908; 0.6681 0.6646 0.4423; 0.8375 0.9147 0.4416; 0.6669 0.5002 0.6964; 0.8329 0.7491 0.6946; 0.6674 0.6678 0.9493; 0.8341 0.9181 0.9398"}}, "run_times": ["one phase's search with PET-MAD, and its r²SCAN+rVV10 relaxations in our DFT code, 6 runs (95 atoms): 139 to 601 s each on 8 vCPUs (AMD EPYC, Intel Xeon).", "one route's r²SCAN+rVV10 relaxations and elastic bands in our DFT code, with starts and steps from PET-MAD (95 atoms): 585 s on 8 vCPUs (AMD EPYC).", "r²SCAN+rVV10 single points in our DFT code, with a search for lower electronic states and Bader charges (95 atoms): 1,288 s on 8 vCPUs (Intel Xeon).", "the phases, bands and saddle relaxed again in r²SCAN, in our DFT code, with steps from PET-MAD (95 atoms): 633 s on 8 vCPUs (Intel Xeon).", "r²SCAN single points in our DFT code, with a search for lower electronic states (95 atoms): 466 s on 8 vCPUs (AMD EPYC).", "the phases, bands and saddle relaxed again in PBEsol, in our DFT code, with steps from PET-MAD (95 atoms): 705 s on 8 vCPUs (Intel Xeon).", "PBEsol single points in our DFT code, with a search for lower electronic states (95 atoms): 1,354 s on 8 vCPUs (Intel Xeon).", "the phases, bands and saddle relaxed again in LDA, in our DFT code, with steps from PET-MAD (95 atoms): 588 s on 8 vCPUs (Intel Xeon).", "LDA single points in our DFT code, with a search for lower electronic states (95 atoms): 116 s on 8 vCPUs (AMD EPYC).", "HSE06 single points in our DFT code, with a search for lower electronic states (95 atoms): 45 s on one H100."]}